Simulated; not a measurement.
{"formula": "Ba3Rh(CN)3", "space_group": "P6_3/m", "property": "lattice thermal conductivity", "of": {"temperature_K": 600}, "method": {"name": "the phonons' Boltzmann equation with three-phonon, four-phonon and isotope scattering, and wave-like tunnelling between branches, on forces from r²SCAN", "program": "The DFT code, phono3py 4.13 and FourPhonon 1.3, with our own scripts for the force constants", "known_error": "In our tests near 300 K, some in PBEsol, crystals that were too anharmonic for this method or had imaginary modes came out at 0.3 to 4 times the measured value."}, "notes": ["The crystal is taken as perfectly ordered, and any mixing of its elements on one kind of site, as in a solid solution, would usually lower the conductivity, and greatly if their masses differ widely.", "Wavevectors q are in the reciprocal axes of the conventional cell."], "caution": "Some of these results are doubtful; see the notes after them.", "values": {"conductivity_W_per_m_K": null}, "structure": {"cell": {"a": 9.269, "c": 5.818}, "sites": [["Ba", "6h", 0.3755, 0.0688, 0.25], ["Rh", "2c", "1/3", "2/3", 0.25], ["C", "6h", 0.1458, 0.698, 0.25], ["N", "6h", 0.0286, 0.7244, 0.25]], "relaxed_in": "r²SCAN", "starting_structure": "a calculated one from the Materials Project"}, "ground_state": {"method": "r²SCAN", "program": "dft", "energy_above_hull_meV_per_atom": 0, "magnetic_order": "none"}, "notes_on_the_results": {"notes": ["The conductivity isn't settled, since the calculation gives its phonons a mean width of 17.9% of their frequencies, counting none as over 100%, which is too wide for the method, whose limit is 8%. That width may be the method's error, since the crystal has stiff bonds, with phonons up to 1777 cm⁻¹, and where such bonds swing, as in a molecular ion, this method can overstate four-phonon scattering. Without four-phonon scattering, whose calculated rates are unsure once they are so high, the mean width would be 3.1%. The fitted force constants give no imaginary phonon.", "The solution itself came to 0.95 W/(m K), as a mean over directions. That and the figures below may be far off, and count as no values. In our tests, crystals that were too anharmonic mostly came out at 0.4 to 0.9 times their measured conductivities, but CuI at 4 times. The force constants were fitted to the forces in 70 randomly displaced supercells, with Born charges found by perturbation theory with r²SCAN.", "By direction, the solution came to 0.89 W/(m K) in the plane of a and b, and 1.08 along c.", "The heat capacity is 1.70 MJ/(m³ K). In displacements as large as classical thermal motion's, the cubic forces are 27% of the harmonic ones. The strongest bonds set that figure, which says little of a loosely held atom. Over all the modes, most of which carry little heat, the phonons' widths are on average 17.9% of their frequencies, and would be 3.1% without four-phonon scattering. Four-phonon collisions make 43% of the scattering of those that carry the heat.", "Half of the heat is carried by phonons below 33 cm⁻¹, and nine tenths below 88, in a spectrum that reaches 1777 and whose widest gap runs from 562 to 1692. Half is carried by free paths of over 16 nm, in modes that hold 0.44% of the heat capacity. Half is carried by phonons that are faster than 1.8 km/s, and half by those that live longer than 6.0 ps. These medians follow whichever modes still carry the heat, so more scattering can raise them.", "By frequency, 23% of the heat is carried below 20 cm⁻¹, and from there, in steps of 10 cm⁻¹, the shares are 19, 24, 7, 2, 2, 6, 8 and 4%, with 5% above 100. By branch, counted from the lowest at each wavevector, the first 6 carry 34, 24, 14, 2, 1 and 1%, and the other 54 together 25%.", "These are the 8 modes with the largest shares of the heat on this mesh of 441 wavevectors, each with its number of equivalent wavevectors, its frequency, speed and lifetime, and their joint share: branch 1 at q = (1/7, 0, 0), ×6, 11 cm⁻¹, 1.8 km/s, 77 ps, 9.2%; branch 3 at q = (1/7, 0, 1/9), ×12, 35 cm⁻¹, 3.9 km/s, 6.0 ps, 6.2%; branch 2 at q = (1/7, 0, 1/9), ×12, 25 cm⁻¹, 2.8 km/s, 7.9 ps, 4.2%; branch 1 at q = (1/7, 1/7, 0), ×6, 19 cm⁻¹, 1.9 km/s, 39 ps, 3.7%; branch 3 at q = (1/7, 0, 0), ×6, 26 cm⁻¹, 4.0 km/s, 6.5 ps, 3.7%; branch 1 at q = (0, 0, 1/9), ×2, 12 cm⁻¹, 1.9 km/s, 68 ps, 3.4%; branch 2 at q = (0, 0, 1/9), ×2, 12 cm⁻¹, 1.9 km/s, 68 ps, 3.4%; branch 1 at q = (2/7, 0, 0), ×6, 22 cm⁻¹, 1.8 km/s, 31 ps, 2.7%. The modes nearest Γ also stand for the longer waves that the mesh misses, so their shares, and those of the lowest frequencies, depend on the mesh. The four-phonon rates are sampled at random, so the lifetime and share of a mode that is scattered mostly that way can be far off.", "It would be 69% higher without four-phonon scattering, the same with one isotope of each element, and the same by relaxation times. Tunnelling between modes gives 35% of it, or 0.33 W/(m K), which is left out of the shares of the heat above. Our own correction for the longest sound waves, which phono3py's mesh samples poorly, gives 10% of the conductivity. In grains of 100 nm, whose walls scatter every phonon, it is 0.81 W/(m K), or 85% as much. Of the heat in those grains, tunnelling aside, half is carried below 35 cm⁻¹ and nine tenths below 92, and the lowest three branches carry 64%. With the bulk crystal's tunnelling, the conductivity within such a grain is 0.77 W/(m K) along a, 0.77 along b and 0.91 along c. Tunnelling isn't calculated again for the mean values without four-phonon scattering, with one isotope of each element and in grains, but is held at 0.33 W/(m K).", "By the fitted force constants, the lowest optical mode at Γ is 52 cm⁻¹, moving the atoms mostly perpendicular to c, with 95% of its kinetic energy on Ba; and the lowest mode of the waves that double the cell, at M, is 30 cm⁻¹, moving the atoms mostly perpendicular to c, with 80% of its kinetic energy on Ba and 12% on Rh. Under 40 cm⁻¹ the fit can be off by tens of cm⁻¹, and can hide a weak instability.", "At 600 K its phonons are strongly damped. Heat then also shifts their frequencies, which is left out, and can change the value by a third or more. The widths and the four-phonon share may be too high, and the conductivity too low, since the crystal has stiff bonds, with phonons up to 1777 cm⁻¹, and where such bonds swing, as in a molecular ion, this method can overstate four-phonon scattering.", "A separate calculation of its harmonic spectrum, by frozen waves, found no imaginary mode at its own wavevectors.", "The remaining notes are on the crystal's structure and ground state.", "At its size, the gap in r²SCAN is typically 20 to 40% too narrow, by our tests, and can be under half the real one."]}, "run_times": {"this_property": ["Drawing of randomly displaced supercells: 2 s on 4 vCPUs (Intel Xeon).", "r²SCAN single point, 74 runs: from 10 s (80 atoms, 3 k-points) to 50 s (100 atoms, 2×2×2 k-mesh) on 16 vCPUs (AMD EPYC), summing to 28 min.", "r²SCAN DFPT permittivity and Born charges with their ground state (20 atoms, 96 k-points, further k-points of its own for the field's response): 33 s on 16 vCPUs (AMD EPYC).", "phono3py and FourPhonon, phonon Boltzmann transport with three-phonon scattering and randomly sampled four-phonon processes, after a fit of force constants to given forces (20 atoms, 441 three-phonon q-points): 3.6 min on 16 vCPUs (Intel Xeon).", "Together these used 8.5 vCPU-hours."]}}